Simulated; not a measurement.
{"formula": "BaTiO3", "space_group": "R3m", "property": "pair of antisites", "of": {"defect": "Ba and Ti on each other's sites", "ends_as": "another defect, in which an exchanged atom lies far from the site that it was given", "charge": 0}, "method": {"name": "r²SCAN supercell, relaxed in a fixed cell", "program": "dft", "known_error": "It wasn't checked against measurement; in seven tests a larger cell changed it by up to 0.34 eV, and may change it by more where the two atoms aren't neighbours or leave their sites."}, "notes": ["Two nearby atoms of unlike elements, from among Ba and Ti, were exchanged in a supercell of 80 atoms that repeats every 11.4 Å, and all atoms were relaxed in the fixed cell.", "Only the neutral defect was calculated, though in a crystal with a gap a charged one may cost less.", "The remaining notes are on the crystal's structure and ground state.", "The gap in r²SCAN is typically 20 to 30% too narrow, by our tests."], "caution": "Some of these results are doubtful; see the notes after them.", "structure": {"cell": {"a": 5.68, "c": 6.994}, "sites": [["Ba", "3a", 0, 0, 0], ["Ti", "3a", 0, 0, 0.4866], ["O", "9b", 0.1635, 0.8365, 0.3496]], "relaxed_in": "r²SCAN", "starting_structure": "a measured one from the Crystallography Open Database"}, "values": {"energy_to_exchange_two_nearby_atoms_eV": 5.73}, "ground_state": {"method": "r²SCAN", "program": "dft", "energy_above_hull_meV_per_atom": 0, "magnetic_order": "none"}, "notes_on_the_results": {"notes": ["The cheapest pair is Ba–Ti (3.51 Å), whose exchange takes 5.73 eV.", "The exchanged Ti ends 1.1 Å from the site that it was given, so the energy is that of what the swap turns into, and not of a plain pair of antisites. The distances that shorten by 0.4 Å or more, to under 3.6 Å, are 1 O–Ti from 2.78 to 1.65 Å, 1 Ba–Ti from 4.02 to 3.10 Å, 4 O–Ti from 2.81 to 1.99 Å, 1 Ba–Ti from 4.02 to 3.52 Å, 3 Ti–Ti from 3.49 to 3.08 Å, 1 Ti–Ti from 3.59 to 3.12 Å and 13 more, which may include new bonds. Besides, 1 Ti, 1 Ba and 1 O move by 0.8 to 2.8 Å.", "The crystal's gap in r²SCAN is 2.87 eV, and the swap leaves no level deep in it, and no free electrons or holes. Its empty levels lie down to about 0.2 eV under the conduction band, and its filled levels lie up to about 0.3 eV above the valence band.", "A learned potential (PET-OMat) gave DFT its first guess, and found no other low minimum by pushing the atoms around this pair, leaving aside any in which it goes back. Further pairs were relaxed only with that potential, which puts Ba–Ti (3.45 Å), Ba–Ti (3.59 Å) and Ba–Ti (3.40 Å) higher, though it can misrank them."]}, "run_times": {"this_property": ["The learned potential PET-OMat, relaxations of a supercell with an antisite pair (80 atoms, 4 defect positions): 2.0 min on 16 vCPUs (AMD EPYC).", "r²SCAN relaxation in a fixed cell, 2 runs (80 atoms, 9 k-points): 1.9 min (5 steps) and 2.8 min (9 steps) on 16 vCPUs (AMD EPYC).", "r²SCAN single point, 3 runs (80 atoms): from 30 s (16 k-points) to 2.2 min (9 k-points, spin-polarised) on 16 vCPUs (AMD EPYC), summing to 4.7 min.", "r²SCAN single point, 2 runs (5 atoms): 2 s (256 k-points) and 2 s (144 k-points) on 4 vCPUs (AMD EPYC).", "Together these used 3.0 vCPU-hours.", "Its runs, timed or not, include those on the perfect crystal."]}}